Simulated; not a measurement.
{"formula": "CsKMoBr6", "space_group": "P312", "property": "refractive index and optical absorption", "method": {"name": "r²SCAN+U+rVV10 by independent particles, moved to HSE06's gap, without excitons, local fields, phonons or spin–orbit coupling", "program": "dft", "known_error": "We have no test on magnets, and in our tests on 54 other crystals with direct gaps over 1.2 eV, it missed the refractive index measured below the gap by 3% on average."}, "notes": ["In a magnet one shift for all transitions is crude, and those within an ion's own shell, which colour many such crystals, are missing.", "The onsets share the error of HSE06's gap. In our one test on a magnet of a 4d or 5d metal HSE06's gap was about 2 eV wider than the measured one, and in 44 magnetic insulators of 3d metals it missed by 0.7 eV on average.", "The remaining notes are on the crystal's structure and ground state.", "r²SCAN+U+rVV10 can choose the wrong magnetic order, or give one to a crystal that really has none."], "caution": "The crystal's structure or ground state is in some doubt; see the notes after the results.", "values": {"refractive_index_at_long_wavelengths": 1.88, "electronic_permittivity": 3.54, "refractive_index_at_589_nm": 2.04, "refractive_index_at_589_nm_by_polarisation": {"across c": 2.34, "along c": 1.44}, "birefringence_at_long_wavelengths": 0.016, "birefringence_at_589_nm": 0.9, "abbe_number": null, "onset_of_direct_absorption_at_1_per_μm_eV": 1.58, "onset_above_band_gap_eV": 0.1, "onset_of_direct_absorption_at_10_per_μm_eV": 2.1, "direct_absorption_at_589_nm_per_μm": 10, "efficiency_of_an_ideal_solar_cell_0.5_μm_thick_by_direct_absorption_percent": 23.7}, "structure": {"cell": {"a": 7.86, "c": 6.81}, "sites": [["Cs", "1a", 0, 0, 0], ["K", "1d", "1/3", "2/3", 0.5], ["Mo", "1f", "2/3", "1/3", 0.5], ["Br", "6l", 0.4061, 0.0647, 0.7192]], "relaxed_in": "r²SCAN+U+rVV10 (U = 2.7 eV on Mo)", "starting_structure": "a calculated one from the Alexandria database"}, "ground_state": {"method": "r²SCAN+U+rVV10", "program": "dft", "energy_above_hull_meV_per_atom": 123, "magnetic_order": "antiferromagnetic", "kind_of_order_is_decided_in_this_method": false}, "notes_on_the_results": {"notes": ["Every transition is moved up by 0.37 eV, which makes the least direct gap 1.55 eV, as in HSE06. The band gap in HSE06 is 1.47 eV, and without phonons nothing is absorbed between the two.", "The transition across r²SCAN+U+rVV10's least direct gap is weak: its Kane energy 2|p|²/m is 0.01 eV, as a mean over polarisations (0.02 across c and 0.00 along c). That is summed over the 2 transitions within about 0.03 eV of the lowest. The first transition at that point whose mean Kane energy is 1 eV or more lies 2.86 eV higher.", "Some polarisation reaches 1 per μm at 1.57 eV, and at 1.74 eV all of them do, a spread of 0.17 eV. By axis, it is first reached at 1.57 eV across c and 1.74 eV along c. In between, the strongest absorption falls back to 1.6 per μm, at 1.74 eV.", "Up to 9 eV, the mean ε₂, smoothed by 0.1 eV, has 6 peaks, of which the lowest in energy and the most prominent are 1.7 at 2.2 eV, 4.1 at 4.6 eV, 4.8 at 5.9 eV and 4.4 at 6.6 eV.", "Light of 589 nm lies above the direct gap, so the index there is the real part of a complex one, which we haven't tested and which can change fast with the wavelength. The mean index doesn't rise from 656 nm to 486, where it is 2.10 and 1.64, so it has no Abbe number.", "The mean indices, the absorption, its onsets and the efficiency are from n and k averaged over the three principal polarisations, whose permittivities are the eigenvalues of the complex tensor. The electronic permittivity is the mean of those eigenvalues in the static limit, and so needn't be the mean index squared. At 589 nm the three polarisations have indices of 1.44, 2.34 and 2.34, and coefficients 4πk/λ of 19, 5.6 and 5.6 per μm. Where the polarisations differ much, a real film or powder can be far from their mean, depending on its grains' size and orientation.", "Sunlight (AM1.5G) offers 29.9 mA/cm² above the band gap of 1.47 eV, of which a film 500 nm thick on a mirror, with no reflection at its front, absorbs 22.0 by direct transitions. With only the radiative loss of a perfect absorber with that gap, a film's efficiency would be 23.7%.", "The remaining notes are on the crystal's structure and ground state.", "The magnetic order is undecided, since the lowest states are too close to rank with confidence.", "The gap depends on the order: in r²SCAN+U+rVV10 and on the same k-points, another state, with a net moment of 2.0 μB per formula unit, has a gap that is 0.20 eV narrower.", "The gap in r²SCAN+U+rVV10 may be too narrow, but a U on Mo or W can also open a gap in a crystal that is really a metal."]}, "run_times": {"this_property": ["HSE06 single point with band energies (18 atoms, 12 k-points, bands at 3 k-points, spin-polarised): 82 s on 16 vCPUs (Intel Xeon).", "HSE06 single point with band energies (18 atoms, 12 k-points, bands at 3 k-points, spin-polarised): 76 s on 32 vCPUs (Intel Xeon).", "PBEsol+U single point, 2 runs (18 atoms, 2×2×2 k-mesh, spin-polarised): 14 s each on 4 vCPUs (Intel Xeon).", "PBEsol+U search for the lowest filling of the orbitals (18 atoms, 2×2×2 k-mesh, spin-polarised, light settings): 1.7 min on 4 vCPUs (Intel Xeon).", "r²SCAN+U+rVV10 single point with independent-particle optics (18 atoms, 75 k-points, 205 bands, k·p interpolation between the k-points, spin-polarised): 2.5 min on 16 vCPUs (Intel Xeon).", "r²SCAN+U+rVV10 single point with independent-particle optics (18 atoms, 75 k-points, 1 k-point for the optics, 42 empty bands, spin-polarised): 78 s on 16 vCPUs (Intel Xeon).", "Together these used 2.2 vCPU-hours."]}}